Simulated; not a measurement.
{"formula": "K(O2)4", "space_group": "P1", "property": "refractive index and optical absorption", "method": {"name": "r²SCAN+rVV10 by independent particles, moved to HSE06's gap, without excitons, local fields, phonons or spin–orbit coupling", "program": "dft", "known_error": "We have no test on magnets, and in our tests on 54 other crystals with direct gaps over 1.2 eV, it missed the refractive index measured below the gap by 3% on average."}, "notes": ["Local fields, which are strong in an O–O pair, would lower the index most along its bond, and can halve the birefringence.", "The onsets share the error of HSE06's gap. We have no test on such magnets, and in our tests on 44 magnetic insulators of 3d metals HSE06 missed the measured gap by 0.7 eV on average.", "Coordinates of k are in the reciprocal axes of the conventional cell.", "The remaining notes are on the crystal's structure and ground state.", "A non-collinear magnetic order, of which none was calculated, may be lower.", "Where the moments lie on non-metals, the gap in r²SCAN+rVV10 can be far narrower than a hybrid functional's.", "r²SCAN+rVV10 can choose the wrong magnetic order, or give one to a crystal that really has none."], "caution": "Some of these results are doubtful; see the notes after them.", "structure": {"cell": {"a": 5.247, "b": 5.478, "c": 5.48, "alpha": 90.36, "beta": 105.13, "gamma": 113.7}, "sites": [["K", "1a", 0, 0, 0], ["O", "1a", 0.0076, 0.5756, 0.2992], ["O", "1a", 0.1746, 0.4848, 0.4103], ["O", "1a", 0.2762, 0.0077, 0.6249], ["O", "1a", 0.4386, 0.9079, 0.7439], ["O", "1a", 0.5594, 0.1016, 0.2644], ["O", "1a", 0.7264, 0.005, 0.3822], ["O", "1a", 0.7428, 0.5084, 0.6662], ["O", "1a", 0.9191, 0.428, 0.7923]], "relaxed_in": "r²SCAN+rVV10", "starting_structure": "a guess, made by putting other elements into another crystal's structure, and relaxing or resizing it with learned potentials"}, "values": {"refractive_index_at_long_wavelengths": 2.33, "electronic_permittivity": 5.55, "refractive_index_at_589_nm": 1.03, "refractive_index_at_589_nm_by_polarisation": {"at 25° from c": 0.57, "at 47° from b": 0.92, "at 45° from b": 1.61}, "birefringence_at_long_wavelengths": 0.876, "birefringence_at_589_nm": 1.036, "abbe_number": null, "onset_of_direct_absorption_at_1_per_μm_eV": 0.8, "onset_above_band_gap_eV": 0.02, "onset_of_direct_absorption_at_10_per_μm_eV": 0.93, "direct_absorption_at_589_nm_per_μm": 14, "efficiency_of_an_ideal_solar_cell_0.5_μm_thick_by_direct_absorption_percent": 25.1}, "ground_state": {"method": "r²SCAN+rVV10", "program": "dft", "energy_above_hull_meV_per_atom": 17, "magnetic_order": "ferrimagnetic", "kind_of_order_is_decided_in_this_method": false}, "notes_on_the_results": {"notes": ["Every transition is moved up by 0.55 eV, which makes the least direct gap 0.80 eV, as in HSE06. That is also its band gap, to within 0.02 eV.", "The transition across r²SCAN+rVV10's least direct gap, at the zone-boundary point k = (0, 0.5, 0), is weak: its Kane energy 2|p|²/m is 0.11 eV, as a mean over polarisations. No transition at that point up to 3.0 eV higher has a mean Kane energy of 1 eV.", "Some polarisation reaches 1 per μm at 0.80 eV, and at 0.88 eV all of them do, a spread of 0.08 eV. The first polarisation lies at 43° from b and the last at 22° from a, 84° apart.", "Up to 8 eV, the mean ε₂, smoothed by 0.1 eV, has 5 peaks, of which the lowest in energy and the most prominent are 8.2 at 1.0 eV, 3.6 at 1.7 eV, 1.5 at 3.4 eV and 4.8 at 7.6 eV.", "Light of 589 nm lies above the direct gap, so the index there is the real part of a complex one, which we haven't tested and which can change fast with the wavelength. The mean index rises by 0.1513 from 656 to 486 nm, for an Abbe number of 0.2, which doesn't count, since the crystal absorbs at or near those wavelengths.", "The mean indices, the absorption, its onsets and the efficiency are from n and k averaged over the three principal polarisations, whose permittivities are the eigenvalues of the complex tensor. The electronic permittivity is the mean of those eigenvalues in the static limit, and so needn't be the mean index squared. At 589 nm the three polarisations have indices of 0.58, 0.90 and 1.61, and coefficients 4πk/λ of 28, 12 and 1.3 per μm. The principal polarisations aren't all linear here, so their indices differ from those of linear ones, which give the birefringence. The onsets that are given for single polarisations are for linear ones, which needn't be these. Where the polarisations differ much, a real film or powder can be far from their mean, depending on its grains' size and orientation. Strong transitions at lower photon energies push at least one polarisation's ε₁ near or below zero there. Local fields and those transitions' lifetimes would move and weaken that resonance, so the values at this wavelength are only rough.", "Sunlight (AM1.5G) offers 55.4 mA/cm² above the band gap of 0.79 eV, of which a film 500 nm thick on a mirror, with no reflection at its front, absorbs 54.2. With only the radiative loss of a perfect absorber with that gap, a film's efficiency would be 25.1%. That is as uncertain as the absorption near the edge.", "The shift exceeds the gap that it corrects, so the strength of the absorption near the edge is uncertain. Where that absorption is strong, the index is uncertain too, even at long wavelengths. In a magnet one shift for all transitions is crude, and those within an ion's own shell, which colour many such crystals, are missing. Local fields would lower the index and the absorption most for light polarised perpendicular to its layers. In our tests on four layered semiconductors, that index less the one within the layers was 0.2 to 0.6 too high, so a large birefringence may be half the real one, and a small one many times too small or of the wrong sign.", "The remaining notes are on the crystal's structure and ground state.", "The crystal's relaxation began in space group C2/m with 9 atoms in the primitive cell, and didn't keep that symmetry.", "Started from a learned potential's guess instead, DFT relaxes the crystal into another form, with space group Cmmm and 14.21 Å³ per atom, which is 14 meV per atom lower, and which the energy above the hull doesn't count."]}, "run_times": {"this_property": ["HSE06 single point with band energies, 2 runs (9 atoms, 60 k-points, spin-polarised): 24 s (bands at 9 k-points) and 48 s (bands at 7 k-points) on 16 vCPUs.", "r²SCAN+rVV10 single point with independent-particle optics (9 atoms, 324 k-points, 60 bands, k·p interpolation between the k-points, spin-polarised): 32 s on 16 vCPUs (AMD EPYC).", "r²SCAN+rVV10 single point with independent-particle optics (9 atoms, 324 k-points, 1 k-point for the optics, 12 empty bands, spin-polarised): 43 s on 16 vCPUs (AMD EPYC).", "Together these used 39 vCPU-minutes."]}}